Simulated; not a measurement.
{"formula": "Mg6PtBi2", "space_group": "P-62m", "property": "relaxed structure and formation energy", "method": {"name": "r²SCAN", "program": "our DFT code", "known_error": "On compounds other than oxides and halides in our tests, it missed measured formation enthalpies by 0.06 eV per atom and volumes by 1.6% on average. Its competing phases and elements may have used any of our builds. Put on one zero, their energies agreed within 0.13 meV per atom in nine of ten, but about one magnetic run in fifty ended in another state."}, "notes": ["A learned potential took the relaxation's first steps, and DFT finished it. No distortion of lower symmetry was looked for, except any that an order of spins or orbitals brings, so the crystal may be unstable against one.", "The hull is built from a list of measured and predicted phases of these elements, in the same method. Most of those were relaxed by a learned potential and then loosely by DFT, which in a few left the potential's cell as it was.", "In our tests the cohesive energies of 22 transition metals missed by 0.4 eV per atom on average, and a compound carries its elements' errors in proportion.", "Without spin–orbit coupling, which lowers free atoms of Tl, Pb, Bi and Po, the cohesive energy is too high.", "The states at the Fermi level are averaged over about 0.1 eV.", "A label such as Mg1 counts that element's sites, in the structure's order.", "The formation energy is relative to hcp Mg, fcc Pt and rhombohedral Bi.", "Our list of phases has no other structure of this formula, so none was compared."], "structure": {"cell": {"a": 7.61, "c": 4.12}, "sites": [["Mg", "3f", 0.3592, 0, 0], ["Mg", "3g", 0.7682, 0, 0.5], ["Pt", "1a", 0, 0, 0], ["Bi", "2d", "1/3", "2/3", 0.5]], "relaxed_in": "r²SCAN", "before_relaxation": {"source": "a calculated one from the Alexandria database", "space_group": "P-62m", "cell": {"a": 7.839, "c": 3.992}, "sites": [["Mg", "3f", 0.3531, 0, 0], ["Mg", "3g", 0.7681, 0, 0.5], ["Pt", "1a", 0, 0, 0], ["Bi", "2d", "1/3", "2/3", 0.5]]}}, "values": {"formation_energy_eV_per_atom": -0.435, "energy_above_hull_meV_per_atom": 21, "cohesive_energy_eV_per_atom": 2.71, "band_gap_eV": 0.0, "states_at_fermi_level_per_eV_per_atom": 0.45, "unenhanced_sommerfeld_coefficient_mJ_per_K2_per_mol_of_atoms": 1.06, "density_g_per_cm3": 6.1, "volume_Å3_per_atom": 22.96, "magnetic_order": "none", "formation_energy_with_spin_orbit_eV_per_atom": -0.422, "band_gap_with_spin_orbit_eV": 0.0, "states_at_fermi_level_with_spin_orbit_per_eV_per_atom": 0.47, "dimensions_of_bonding": 3, "is_polar": false, "nearest_neighbours_Å": {"Mg–Pt": 2.71, "Mg–Bi": 3.0}, "neighbours": {"Mg1": "1 Pt at 2.73 Å, 4 Mg at 3.16 Å and 4 Bi at 3.20 Å", "Mg2": "2 Pt at 2.71 Å (99° apart), 2 Bi at 3.00 Å and 6 Mg (2 at 3.06 and 4 at 3.16 Å)", "Pt": "9 Mg (6 at 2.71 and 3 at 2.73 Å) [tricapped trigonal prism]", "Bi": "9 Mg (3 at 3.00 and 6 at 3.20 Å)"}, "lowest_mixture_of_other_formulas": [{"formula": "Mg3Bi2", "space_group": "Ia-3", "share_of_atoms": 0.556, "formation_energy_eV_per_atom": -0.324, "structure_is_from": "the Materials Project"}, {"formula": "Mg3Pt", "space_group": "P6_3cm", "share_of_atoms": 0.444, "formation_energy_eV_per_atom": -0.62, "structure_is_from": "the Materials Project"}], "energy_above_that_mixture_meV_per_atom": 21}, "notes_on_the_results": {"notes": ["The values with spin–orbit coupling rest on a further run, with no atom moved. All the others leave it out. In our tests on six compounds, our DFT code and VASP differed by 0.01 eV per atom on average in the coupling's effect on the formation energy. The coupling's change in the states at the Fermi level is only rough, above all near a band's edge, since its tetrahedra aren't corrected for the bands' curvature.", "The relaxed crystal is itself among the listed phases, one from Alexandria.", "No lower state came from starting with parallel or opposed spins."]}, "run_times": {"relaxation_and_ground_state": ["The learned potential PET-MAD, first guess at the structure, which DFT may not use (9 atoms): 13 s on 4 vCPUs (AMD EPYC).", "Our DFT code, r²SCAN single point, 8 runs (9 atoms): from 8 s (225 k-points, light settings) to 21 s (588 k-points) on 4 vCPUs (AMD EPYC), summing to 1.8 min.", "Our DFT code, r²SCAN single point, 3 runs (18 atoms, spin-polarised, light settings): from 13 s (5×5×5 k-mesh) to 30 s (162 k-points) on 16 vCPUs (AMD EPYC), summing to 58 s.", "Our DFT code, r²SCAN relaxation (9 atoms, 225 k-points, 5 steps): 18 s on 4 vCPUs (AMD EPYC).", "Our DFT code, r²SCAN single point with band energies (9 atoms, 250 k-points, bands at 120 k-points): 11 s on 16 vCPUs (AMD EPYC).", "Our DFT code, r²SCAN single point with density of states (9 atoms, 112 k-points, 896-point k-mesh for the density of states): 16 s on 4 vCPUs (AMD EPYC).", "Our DFT code, r²SCAN+SOC single point with density of states (9 atoms, 112 k-points, 896-point k-mesh for the density of states): 20 s on 16 vCPUs (AMD EPYC).", "Together these used 34 vCPU-minutes."]}}